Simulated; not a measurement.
{"series": "The (20-25)[1-210] symmetric tilt boundary in hcp crystals", "what_changes": "the crystal", "about": "These values are gathered from the members' own records, and the series may have further members that aren't given here. A pair of members is compared in the methods that have both. The methods disagree on it if two put it in opposite orders, each by more than any stated margin, and it's otherwise too close to tell if one is within that margin. Signs are counted likewise. A percentage is null where the mean size is within the margin. Agreement between methods doesn't show that they're right.", "quantities": [{"quantity": "the boundary's energy, in J/m²", "methods_and_checks": [{"for": ["Co"], "about": "DFT at 0 K in the DFT code, on the lowest form that a search with potentials found, but for any that was set aside. The parted faces keep the boundary's repeat, with no larger reconstruction, and may keep part of the boundary. This sort missed its lab check, of clean boundaries in metals. The median of three of our higher-energy boundaries stood for a polycrystal. The energies were measured hot, and ours are at 0 K. Works of separation are unchecked."}, {"for": ["Hf", "Os", "Re", "Ru", "Ti", "Zr"], "about": "DFT at 0 K in the DFT code, on the lowest form that a search with potentials found, but for any that was set aside. r²SCAN relaxed it, and PBEsol and RPBE are single points, scaled to their own bulk volumes. The parted faces keep the boundary's repeat, with no larger reconstruction, and may keep part of the boundary. This sort missed its lab check, of clean boundaries in metals. The median of three of our higher-energy boundaries stood for a polycrystal. The energies were measured hot, and ours are at 0 K. Works of separation are unchecked."}], "members": [{"member": "Co"}, {"member": "Hf", "note": "Few or none of the search's random starts led straight to this form, so a lower one may well exist.", "r²SCAN": 0.725, "PBEsol": 0.669, "RPBE": 0.643}, {"member": "Os", "note": "Few or none of the search's random starts led straight to this form, so a lower one may well exist. The grains are distorted even in their middles (an atom's neighbours lie up to 0.18 Å from their places), so the two boundaries interact. ", "r²SCAN": 1.959, "PBEsol": 2.007, "RPBE": 1.789}, {"member": "Re", "note": "Few or none of the search's random starts led straight to this form, so a lower one may well exist. With all its atoms free, the cleaved cell's thin grains or its second boundary changed, and r²SCAN's work of separation was 5.91 J/m². So the half of it around that boundary was held, which can leave the work a few per cent high.", "r²SCAN": 1.244, "PBEsol": 1.35, "RPBE": 1.198}, {"member": "Ru", "r²SCAN": 1.592, "PBEsol": 1.659, "RPBE": 1.439}, {"member": "Ti", "note": "In our r²SCAN single points the ω phase lies about 15 meV an atom below hcp, so an ω-like core would be favoured. The grains are distorted even in their middles (an atom's neighbours lie up to 0.14 Å from their places), so the two boundaries interact. ", "r²SCAN": 0.675, "PBEsol": 0.618, "RPBE": 0.597}, {"member": "Zr", "note": "In our r²SCAN single points the ω phase lies about 15 meV an atom below hcp, so an ω-like core would be favoured. With all its atoms free, the cleaved cell's thin grains or its second boundary changed, and r²SCAN's work of separation was 2.80 J/m². So the half of it around that boundary was held, which can leave the work a few per cent high. The grains are distorted even in their middles (an atom's neighbours lie up to 0.16 Å from their places), so the two boundaries interact. ", "r²SCAN": 0.54, "PBEsol": 0.451, "RPBE": 0.486}]}, {"quantity": "the work of separation, in J/m²", "methods_and_checks": [{"for": ["Co"], "about": "DFT at 0 K in the DFT code, on the lowest form that a search with potentials found, but for any that was set aside. The parted faces keep the boundary's repeat, with no larger reconstruction, and may keep part of the boundary. This sort missed its lab check, of clean boundaries in metals. The median of three of our higher-energy boundaries stood for a polycrystal. The energies were measured hot, and ours are at 0 K. Works of separation are unchecked."}, {"for": ["Hf", "Os", "Re", "Ru", "Ti", "Zr"], "about": "DFT at 0 K in the DFT code, on the lowest form that a search with potentials found, but for any that was set aside. r²SCAN relaxed it, and PBEsol and RPBE are single points, scaled to their own bulk volumes. The parted faces keep the boundary's repeat, with no larger reconstruction, and may keep part of the boundary. This sort missed its lab check, of clean boundaries in metals. The median of three of our higher-energy boundaries stood for a polycrystal. The energies were measured hot, and ours are at 0 K. Works of separation are unchecked."}], "members": [{"member": "Co"}, {"member": "Hf", "note": "Few or none of the search's random starts led straight to this form, so a lower one may well exist.", "r²SCAN": 3.45, "PBEsol": 3.52, "RPBE": 2.94}, {"member": "Os", "note": "Few or none of the search's random starts led straight to this form, so a lower one may well exist. The grains are distorted even in their middles (an atom's neighbours lie up to 0.18 Å from their places), so the two boundaries interact. ", "r²SCAN": 6.21, "PBEsol": 6.6, "RPBE": 5.35}, {"member": "Re", "note": "Few or none of the search's random starts led straight to this form, so a lower one may well exist. With all its atoms free, the cleaved cell's thin grains or its second boundary changed, and r²SCAN's work of separation was 5.91 J/m². So the half of it around that boundary was held, which can leave the work a few per cent high.", "r²SCAN": 5.86, "PBEsol": 6.25, "RPBE": 5.12}, {"member": "Ru", "r²SCAN": 5.14, "PBEsol": 5.56, "RPBE": 4.32}, {"member": "Ti", "note": "In our r²SCAN single points the ω phase lies about 15 meV an atom below hcp, so an ω-like core would be favoured. The grains are distorted even in their middles (an atom's neighbours lie up to 0.14 Å from their places), so the two boundaries interact. ", "r²SCAN": 3.5, "PBEsol": 3.82, "RPBE": 3.13}, {"member": "Zr", "note": "In our r²SCAN single points the ω phase lies about 15 meV an atom below hcp, so an ω-like core would be favoured. With all its atoms free, the cleaved cell's thin grains or its second boundary changed, and r²SCAN's work of separation was 2.80 J/m². So the half of it around that boundary was held, which can leave the work a few per cent high. The grains are distorted even in their middles (an atom's neighbours lie up to 0.16 Å from their places), so the two boundaries interact. ", "r²SCAN": 3.17, "PBEsol": 3.34, "RPBE": 2.74}]}, {"quantity": "the excess volume, in Å³/Å²", "methods_and_checks": [{"for": ["Co"], "about": "DFT at 0 K in the DFT code, on the lowest form that a search with potentials found, but for any that was set aside. The parted faces keep the boundary's repeat, with no larger reconstruction, and may keep part of the boundary. This sort missed its lab check, of clean boundaries in metals. The median of three of our higher-energy boundaries stood for a polycrystal. The energies were measured hot, and ours are at 0 K. Works of separation are unchecked."}, {"for": ["Hf", "Os", "Re", "Ru", "Ti", "Zr"], "about": "DFT at 0 K in the DFT code, on the lowest form that a search with potentials found, but for any that was set aside. r²SCAN relaxed it, and PBEsol and RPBE are single points, scaled to their own bulk volumes. The parted faces keep the boundary's repeat, with no larger reconstruction, and may keep part of the boundary. This sort missed its lab check, of clean boundaries in metals. The median of three of our higher-energy boundaries stood for a polycrystal. The energies were measured hot, and ours are at 0 K. Works of separation are unchecked."}], "members": [{"member": "Co"}, {"member": "Hf", "note": "Few or none of the search's random starts led straight to this form, so a lower one may well exist.", "r²SCAN": 0.12}, {"member": "Os", "note": "Few or none of the search's random starts led straight to this form, so a lower one may well exist. The grains are distorted even in their middles (an atom's neighbours lie up to 0.18 Å from their places), so the two boundaries interact. ", "r²SCAN": 0.2}, {"member": "Re", "note": "Few or none of the search's random starts led straight to this form, so a lower one may well exist. With all its atoms free, the cleaved cell's thin grains or its second boundary changed, and r²SCAN's work of separation was 5.91 J/m². So the half of it around that boundary was held, which can leave the work a few per cent high.", "r²SCAN": 0.13}, {"member": "Ru", "r²SCAN": 0.17}, {"member": "Ti", "note": "In our r²SCAN single points the ω phase lies about 15 meV an atom below hcp, so an ω-like core would be favoured. The grains are distorted even in their middles (an atom's neighbours lie up to 0.14 Å from their places), so the two boundaries interact. ", "r²SCAN": 0.1}, {"member": "Zr", "note": "In our r²SCAN single points the ω phase lies about 15 meV an atom below hcp, so an ω-like core would be favoured. With all its atoms free, the cleaved cell's thin grains or its second boundary changed, and r²SCAN's work of separation was 2.80 J/m². So the half of it around that boundary was held, which can leave the work a few per cent high. The grains are distorted even in their middles (an atom's neighbours lie up to 0.16 Å from their places), so the two boundaries interact. ", "r²SCAN": -0.02}]}]}